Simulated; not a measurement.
{"material": "amorphous SiO₂/largely crystalline HfO₂ with an oxide layer of 75% C and 25% La", "family": "dipole layers between amorphous silica and largely crystalline hafnia", "design": {"dopant": "La", "codopant": "C", "share": 75}, "added_cations_1e14_per_cm2": {"C": 5.44, "La": 1.81}, "method": "Learned potentials made this structure. NEP89 quenched the two films, and PET-MAD relaxed them, and then, with every mass set to 25 u, melted the middle of the stack at 5000 K, held it at 3200 K for 4.5 ps, cooled it to 1400 K in 9 ps and then to 100 K, and relaxed it. r²SCAN at 500 eV (PAW, Γ point, dipole correction) then relaxed it for up to 12 steps, towards 0.12 eV/Å. Atoms tagged 0 stayed where the potentials put them, and those tagged 2 moved as one body. The undoped stacks' and crystalline oxides' values were calculated beforehand in the DFT code, with the same PAW files. A threshold shift is the vacuum step of a blank, which is the same stack with a layer of HfO₂, less this stack's. In trials with C alone, no chain of bonds joined the silica to the hafnia in 12 of 16 cells. The shift of such a cell is that of two separate faces with the oxide between them, and not of a bonded gate stack. About half of the carbon was free CO₂.", "check_against_measurements": "This method missed its check: for six elements, differences between mean shifts were 0.32 V off, where 0.25 was allowed and predicting no change gives 0.44. That supports a large change's direction, and not its size. The other quantities are unchecked.", "limits": "There is no silicon channel, gate metal or fixed charge, and the layer was put at the interface by hand. The potentials have no explicit long-range electrostatics. PET-MAD's energies favour large dipoles more than r²SCAN's do, so it probably exaggerates differences between layers. The slab's free faces can set its gap. The melt's height is fixed by an assumed volume for each oxide, which the added thickness mostly repeats.", "note": "This is one small glass. Its step scatters from glass to glass by 0.6 to 1.2 V, depending on the layer, so only the mean of many is a prediction. A state's shares are as the DFT code divides it among the atoms, and another division would give other shares.", "zero_of_the_shifts": "The blank only adds HfO₂ to HfO₂, which should shift nothing, yet its vacuum step lies 0.26 ± 0.05 V from that of the stack with no layer, for an unknown cause. So the zero of these shifts is unsure by about that much, and those from the blank were mostly more negative than the measured ones.", "left_out_of_the_mean_because": "the gap was under 0.2 eV", "r2SCAN": {"vacuum_step_hafnia_less_silica_eV": 2.151, "slab_gap_eV": 0.043, "highest_filled_state_shares": {"O": 0.96, "Si": 0.0, "Hf": 0.03, "La": 0.0, "C": 0.01}, "lowest_empty_state_shares": {"O": 0.43, "Si": 0.57, "Hf": 0.0, "La": 0.0, "C": 0.0}, "threshold_shift_V": -3.539, "largest_force_left_eV_per_angstrom": 0.192, "dopants": {"C": {"effective_coordination_number": 2.47, "oxygen_bond_angstrom": 1.221, "share_of_its_oxygens_on_Si": 0.0, "share_of_its_oxygens_on_Hf": 0.53}, "La": {"effective_coordination_number": 4.99, "oxygen_bond_angstrom": 2.467, "share_of_its_oxygens_on_Si": 0.0, "share_of_its_oxygens_on_Hf": 0.92}}, "Si_O_Si_bridges": 47, "oxygens_on_one_Si": 1, "O_O_bonds": 0}, "structure_from_the_learned_potentials": {"cell_angstrom": [10.5, 10.5, 30.0], "elements": "O O O Si O O Si Si O O O O O O Si O O Si Si O O O Si O O Si Si Si Si O O O Si Si O O O O O O O O O Si O Si O O O O O O Si Si Si O Si O Si O Si O O Si O Si Si O O O O O O O Hf O O O Hf O O O Hf O O O O Hf Hf Hf O Hf Hf Hf O Hf Hf O Hf O Hf Hf O O O Hf Hf O O O O O Hf O O O Hf O O O Hf Hf O Hf O Hf Hf O O O O O O O O O Hf O O O O O O O O La O O La O C O C O O O O O C O C C O C O O O", "tags": "00101011101100111000011000001111010101111000110011001100011111110000110021212221121112122211212111211121221221111212221222212111111222112222121211111111111111111111111", "positions_angstrom": [[1.993, 1.491, 8.794], [4.124, 2.274, 7.397], [1.231, 8.061, 14.853], [9.264, 4.665, 5.872], [9.092, 9.218, 10.235], [5.684, 2.677, 5.365], [4.681, 10.039, 9.438], [3.726, 3.993, 11.125], [7.922, 1.029, 10.05], [8.797, 4.752, 7.427], [7.5, 8.18, 12.019], [0.838, 6.464, 10.196], [2.145, 7.383, 7.857], [10.11, 0.345, 8.549], [6.428, 5.283, 10.49], [10.09, 8.655, 12.702], [3.457, 3.645, 9.577], [0.971, 0.713, 7.786], [4.201, 2.12, 5.791], [4.209, 0.537, 5.429], [8.827, 8.846, 5.882], [3.764, 2.628, 11.983], [8.672, 10.403, 9.164], [0.707, 1.694, 6.504], [6.186, 9.282, 5.862], [2.077, 8.446, 6.624], [9.853, 7.606, 6.192], [4.667, 9.713, 6.25], [4.628, 1.314, 11.637], [4.823, 8.104, 12.085], [7.811, 5.07, 11.327], [6.594, 4.576, 9.038], [0.854, 7.152, 8.822], [8.931, 3.906, 11.146], [7.365, 2.613, 7.496], [5.157, 4.708, 11.281], [4.688, 10.034, 7.838], [3.44, 9.207, 10.139], [0.763, 6.412, 12.863], [2.16, 8.555, 12.366], [3.93, 0.052, 12.366], [10.065, 7.369, 7.818], [2.804, 2.816, 5.218], [7.881, 3.848, 8.414], [4.595, 1.055, 10.013], [7.729, 1.314, 11.649], [1.689, 9.894, 7.229], [1.978, 3.761, 7.495], [10.434, 4.367, 11.486], [6.192, 6.835, 10.19], [3.549, 8.567, 5.949], [7.71, 10.076, 7.885], [3.543, 9.076, 11.799], [1.04, 5.51, 11.61], [2.926, 2.761, 8.364], [8.186, 3.61, 5.199], [1.425, 3.113, 6.11], [6.025, 9.385, 10.107], [8.816, 9.126, 11.876], [8.387, 0.082, 12.439], [6.146, 8.126, 11.142], [8.184, 1.868, 16.403], [6.178, 1.494, 12.037], [0.949, 7.974, 13.309], [9.304, 6.249, 5.456], [7.235, 2.443, 5.874], [7.643, 9.903, 6.275], [7.726, 0.898, 5.583], [8.919, 3.468, 9.587], [2.532, 4.959, 11.603], [0.268, 4.088, 5.539], [0.856, 7.983, 5.641], [8.245, 4.846, 24.748], [0.448, 1.254, 17.246], [1.701, 3.093, 24.372], [9.268, 3.019, 18.898], [8.243, 1.346, 24.744], [0.23, 10.094, 22.987], [9.616, 8.343, 23.273], [5.721, 4.353, 17.633], [3.87, 8.32, 17.086], [0.228, 3.095, 22.985], [4.429, 10.374, 17.224], [1.192, 10.334, 19.745], [7.087, 4.979, 20.342], [2.953, 10.101, 22.789], [1.897, 8.063, 20.395], [1.702, 10.094, 24.374], [1.702, 6.592, 24.368], [6.953, 6.594, 24.376], [5.513, 9.89, 14.994], [5.523, 4.061, 19.526], [4.368, 8.346, 23.27], [3.015, 9.972, 20.64], [2.996, 8.346, 24.74], [0.177, 8.554, 19.396], [8.231, 6.598, 20.695], [4.266, 10.381, 19.156], [6.949, 3.093, 24.373], [0.038, 3.813, 14.806], [8.325, 3.236, 20.632], [2.744, 3.186, 20.678], [0.553, 1.345, 24.8], [9.556, 8.125, 21.084], [2.996, 4.843, 24.739], [9.616, 1.344, 23.273], [10.227, 1.227, 19.229], [5.805, 8.348, 24.801], [5.478, 3.093, 22.982], [2.544, 5.327, 16.955], [9.314, 1.458, 21.076], [2.105, 2.588, 16.712], [4.072, 3.588, 16.83], [2.954, 6.596, 22.784], [1.899, 5.119, 20.199], [5.48, 6.596, 22.986], [4.363, 1.343, 23.273], [0.555, 4.847, 24.798], [6.881, 7.798, 19.787], [8.204, 10.094, 22.789], [6.951, 10.094, 24.373], [9.614, 4.844, 23.273], [8.246, 8.344, 24.746], [5.751, 7.39, 17.832], [0.555, 8.341, 24.799], [3.245, 6.58, 20.606], [2.308, 7.257, 16.406], [6.575, 2.403, 20.005], [4.262, 8.411, 21.195], [5.533, 6.544, 15.909], [0.47, 1.691, 13.978], [8.202, 6.594, 22.79], [0.23, 6.593, 22.979], [5.804, 4.844, 24.797], [3.686, 1.379, 21.192], [4.791, 1.744, 16.668], [4.367, 4.844, 23.268], [5.802, 1.343, 24.799], [2.949, 3.09, 22.785], [2.995, 1.346, 24.748], [4.272, 4.71, 21.17], [8.2, 3.098, 22.789], [9.343, 6.58, 18.884], [5.482, 10.095, 22.98], [9.169, 9.969, 18.974], [0.697, 4.521, 18.27], [7.645, 8.992, 14.901], [6.196, 9.379, 17.706], [6.976, 10.057, 19.883], [3.633, 6.667, 14.751], [4.58, 5.975, 15.247], [4.567, 4.685, 15.128], [6.587, 9.429, 14.959], [0.978, 7.682, 17.797], [9.454, 4.896, 21.182], [3.709, 3.295, 18.915], [7.702, 6.813, 17.358], [2.408, 0.348, 16.772], [8.821, 6.322, 17.645], [8.554, 2.64, 12.052], [0.258, 2.75, 14.396], [7.564, 2.316, 15.532], [9.49, 5.594, 16.896], [1.674, 1.386, 16.907], [4.567, 6.397, 19.105], [6.97, 2.73, 14.628], [1.201, 2.528, 19.737]]}, "structure_after_r2SCAN": {"cell_angstrom": [10.5, 10.5, 30.0], "elements": "O O O Si O O Si Si O O O O O O Si O O Si Si O O O Si O O Si Si Si Si O O O Si Si O O O O O O O O O Si O Si O O O O O O Si Si Si O Si O Si O Si O O Si O Si Si O O O O O O O Hf O O O Hf O O O Hf O O O O Hf Hf Hf O Hf Hf Hf O Hf Hf O Hf O Hf Hf O O O Hf Hf O O O O O Hf O O O Hf O O O Hf Hf O Hf O Hf Hf O O O O O O O O O Hf O O O O O O O O La O O La O C O C O O O O O C O C C O C O O O", "tags": "00101011101100111000011000001111010101111000110011001100011111110000110021212221121112122211212111211121221221111212221222212111111222112222121211111111111111111111111", "positions_angstrom": [[1.993, 1.491, 8.794], [4.124, 2.274, 7.397], [1.012, 8.334, 14.735], [9.264, 4.665, 5.872], [8.976, 9.19, 10.189], [5.684, 2.677, 5.365], [4.632, 10.064, 9.436], [3.732, 3.979, 11.132], [7.904, 1.057, 10.026], [8.797, 4.752, 7.427], [7.35, 8.23, 12.034], [0.851, 6.389, 10.159], [2.145, 7.383, 7.857], [10.11, 0.345, 8.549], [6.428, 5.289, 10.48], [9.959, 8.507, 12.55], [3.462, 3.64, 9.572], [0.971, 0.713, 7.786], [4.201, 2.12, 5.791], [4.209, 0.537, 5.429], [8.827, 8.846, 5.882], [3.758, 2.619, 11.985], [8.654, 10.417, 9.164], [0.707, 1.694, 6.504], [6.186, 9.282, 5.862], [2.077, 8.446, 6.624], [9.853, 7.606, 6.192], [4.667, 9.713, 6.25], [4.606, 1.296, 11.647], [4.665, 8.045, 11.972], [7.823, 5.1, 11.291], [6.594, 4.58, 9.024], [0.854, 7.152, 8.822], [8.928, 3.92, 11.151], [7.365, 2.613, 7.496], [5.169, 4.682, 11.256], [4.688, 10.034, 7.838], [3.356, 9.26, 10.074], [0.808, 6.412, 12.868], [2.003, 8.611, 12.218], [3.885, 0.024, 12.322], [10.065, 7.369, 7.818], [2.804, 2.816, 5.218], [7.881, 3.848, 8.414], [4.583, 1.079, 10.008], [7.708, 1.316, 11.635], [1.689, 9.894, 7.229], [1.978, 3.761, 7.495], [10.429, 4.36, 11.504], [6.168, 6.831, 10.167], [3.549, 8.567, 5.949], [7.71, 10.076, 7.885], [3.429, 9.078, 11.738], [1.047, 5.498, 11.622], [2.926, 2.761, 8.364], [8.186, 3.61, 5.199], [1.425, 3.113, 6.11], [5.956, 9.379, 10.09], [8.701, 9.101, 11.831], [8.396, 0.085, 12.388], [6.035, 8.117, 11.122], [7.561, 2.088, 16.378], [6.159, 1.459, 12.038], [0.85, 8.009, 13.224], [9.304, 6.249, 5.456], [7.235, 2.443, 5.874], [7.643, 9.903, 6.275], [7.726, 0.898, 5.583], [8.924, 3.48, 9.583], [2.532, 4.939, 11.584], [0.268, 4.088, 5.539], [0.856, 7.983, 5.641], [7.948, 5.335, 24.504], [0.197, 1.684, 16.993], [1.404, 3.582, 24.128], [9.011, 3.493, 18.644], [7.946, 1.836, 24.499], [-0.068, 10.584, 22.742], [9.319, 8.833, 23.029], [5.499, 4.71, 17.362], [3.709, 8.817, 16.892], [-0.07, 3.585, 22.74], [4.227, 10.855, 17.04], [0.933, 10.815, 19.519], [6.849, 5.472, 20.009], [2.655, 10.59, 22.544], [1.627, 8.543, 20.206], [1.404, 10.584, 24.13], [1.405, 7.082, 24.124], [6.655, 7.083, 24.132], [5.645, 10.301, 14.786], [5.264, 4.539, 19.265], [4.07, 8.835, 23.026], [2.752, 10.459, 20.414], [2.699, 8.835, 24.496], [-0.056, 9.031, 19.19], [7.982, 7.066, 20.459], [3.972, 10.914, 18.928], [6.651, 3.583, 24.128], [-0.483, 3.749, 14.62], [8.054, 3.721, 20.38], [2.496, 3.661, 20.44], [0.256, 1.834, 24.556], [9.247, 8.649, 20.834], [2.699, 5.333, 24.494], [9.318, 1.834, 23.028], [9.986, 1.708, 18.982], [5.507, 8.837, 24.556], [5.18, 3.582, 22.738], [2.324, 5.759, 16.73], [8.982, 1.901, 20.794], [1.854, 3.016, 16.446], [3.826, 4.006, 16.587], [2.657, 7.085, 22.54], [1.662, 5.609, 19.942], [5.183, 7.085, 22.742], [4.066, 1.833, 23.028], [0.258, 5.336, 24.554], [6.624, 8.278, 19.565], [7.906, 10.584, 22.545], [6.654, 10.584, 24.128], [9.316, 5.334, 23.029], [7.949, 8.834, 24.502], [5.57, 7.932, 17.694], [0.258, 8.831, 24.555], [3.004, 7.067, 20.372], [2.16, 7.686, 16.295], [6.301, 2.88, 19.786], [4.0, 8.896, 20.94], [5.304, 6.957, 15.753], [0.503, 1.817, 13.799], [7.905, 7.084, 22.546], [-0.067, 7.083, 22.734], [5.506, 5.333, 24.553], [3.42, 1.869, 20.955], [4.54, 2.183, 16.315], [4.069, 5.333, 23.024], [5.504, 1.833, 24.555], [2.652, 3.579, 22.541], [2.697, 1.835, 24.504], [4.016, 5.194, 20.918], [7.902, 3.587, 22.544], [9.103, 7.064, 18.64], [5.185, 10.585, 22.736], [8.941, 10.446, 18.722], [0.443, 4.999, 18.075], [7.795, 9.46, 15.05], [5.99, 9.917, 17.548], [6.883, 10.572, 19.814], [3.455, 7.174, 14.539], [4.374, 6.434, 15.044], [4.316, 5.152, 14.868], [6.724, 9.874, 14.956], [0.808, 8.122, 17.63], [9.183, 5.38, 20.927], [3.446, 3.756, 18.651], [7.481, 7.332, 17.107], [2.169, 0.776, 16.565], [8.604, 6.838, 17.39], [8.506, 2.656, 12.034], [0.013, 2.776, 14.231], [7.176, 2.753, 15.509], [9.292, 6.146, 16.624], [1.435, 1.812, 16.671], [4.328, 6.854, 18.85], [6.837, 3.375, 14.591], [0.939, 3.013, 19.506]]}, "run_times": ["melt and quench of 2 cells with the learned potential PET-MAD, 64 runs (167 atoms): 2,798 to 6,594 s each on 4 vCPUs (AMD EPYC, Intel Xeon).", "r²SCAN relaxation, 121 runs (167 atoms): 194 to 1,022 s each on 16 vCPUs (AMD EPYC, Intel Xeon).", "HSE06 single point, 4 runs (167 atoms): 457 to 934 s each on 16 vCPUs (AMD EPYC, Intel Xeon)."]}